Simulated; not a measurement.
{"material": "VRh on 6H-SiC(000-1)", "family": "contacts to silicon carbide", "design": {"semiconductor": "6H-SiC", "face": "(000-1)", "contact": "VRh"}, "name": "VRh on 6H-SiC(000-1)", "semiconductor": "6H-SiC", "semiconductor_face": "(000-1)", "contact": "VRh", "contact_structure": "relaxed from COD 1523175", "contact_space_group": "P4/mmm", "spin": "none, so any magnetic order is left out", "terminating_element": null, "segregated_element": null, "method": "Periodic cells of alternating semiconductor and contact, each with two interfaces and its own orientation of the contact, which takes the strain. The learned potential PET-MAD chose each cell's endings and arrangement. Our DFT code then relaxed all but the semiconductor's middle in r²SCAN (PAW, 480 eV). A barrier joins r²SCAN's Fermi level to the bulk's HSE06 band edges through the electrostatic potential in that middle, with spin–orbit coupling in the valence edge. It is the named face's, and the interface energy is the mean of that face's and the opposite one's. The interface energy is against the bulk semiconductor and the strained contact, whose strain energy is the learned potential's, at the chemical potentials given, which are in the middle of any range that is left free, and against the pure element for any added atoms. That with no reservoir has each cell at the potentials that favour it least, of those that the two crystals allow. A relaxation has settled once its forces are under 0.12 eV/Å and the next step promises under 0.03 eV, or once they are under 0.35 eV/Å and two steps have gained under 0.03 eV.", "check_against_measurements": {"summary": "This method failed its comparison with measurements on such contacts. Against 8 published barriers of cleanly laid or reacted contacts on bare 6H-SiC, it was 0.39 eV off (root mean square), and 0.18 eV too high on average. Seven more, on oxygen-covered 3C-SiC, were 0.71 eV too low. Over all 15, the difference between two contacts was 0.51 eV off, which is worse than the 0.41 eV of predicting none, and had the right sign in only 12 of 23 pairs that differ by 0.2 eV or more. Most compounds, and interface energies, are unchecked. The calculated gaps are 0.11 to 0.14 eV under the measured ones in Hara's thesis (Kyoto University). So these values are this method's, and aren't known to be a real contact's.", "properties": {}}, "notes": ["on this polar face the barrier is rough, as the potential's slope in the semiconductor's middle is followed in a straight line to the face", "every interface is clean and at 0 K; the search lets the outer 3 to 4 Å of each crystal mix, which for a reactive metal can take up most or all of the contact, as that may be only 11 Å thick", "the search is short and can miss the lowest arrangement, and the barriers have no image lowering or band bending", "the k-mesh is shifted to leave out the zone's centre, so states at a band's very edge aren't sampled; a negative barrier means that the Fermi level lies in the band, and its size is rough", "VASP supplied the band edges' small steps from the k-mesh to the true extrema, and the spin–orbit shift", "the search could add or remove outer atoms, so the element that meets the contact needn't be the one that usually ends this face"], "caution": "Some of these results are doubtful; see the notes after them.", "electron_barrier_eV": 1.31, "hole_barrier_eV": 1.59, "hse06_band_gap_eV": 2.91, "interface_energy_J_per_m2": 0.74, "interface_energy_with_no_reservoir_J_per_m2": 1.43, "values_are": "means over the cells", "cells_without_a_result": 0, "barrier_standard_error_eV": 0.67, "barrier_standard_error_is": "from these cells' scatter", "chemical_potentials_against_the_elements_eV": {"Si": -0.36, "C": -0.36, "V": -0.4, "Rh": -0.4}, "cells": [{"contact_face": "(101)", "contact_strains_percent": [1.8, -2.0], "area_angstrom2": 24.6, "formula": "C24Rh14Si28V13", "electron_barrier_eV": 1.99, "hole_barrier_eV": 0.92, "interface_energy_J_per_m2": 0.67, "rough_electron_barrier_at_the_opposite_face_eV": 1.17, "k_mesh": [6, 6, 1], "largest_force_eV_per_angstrom": 0.086, "relaxation_settled": true, "thickest_mixed_layer_angstrom": 2.1, "contact_atoms": 27, "contact_atoms_over_3.6_angstrom_from_the_semiconductors": 13, "structure_from_the_learned_potential": {"lattice_angstrom": [[4.615, 2.664, 0.0], [-4.615, 2.664, 0.0], [3.054, -0.639, 37.509]], "species": ["Rh", "Rh", "V", "V", "Si", "Rh", "Rh", "V", "Si", "Si", "Si", "C", "C", "C", "Si", "Si", "Si", "C", "C", "C", "Si", "Si", "Si", "C", "C", "C", "Si", "Si", "Si", "C", "C", "C", "Si", "Si", "Si", "C", "C", "C", "Si", "Si", "Si", "C", "C", "C", "Si", "Si", "Si", "C", "C", "C", "Si", "Si", "Si", "C", "C", "C", "Si", "Si", "Rh", "Rh", "V", "V", "Si", "Rh", "Rh", "V", "V", "V", "V", "Rh", "Rh", "V", "V", "Rh", "Rh", "V", "V", "Rh", "Rh"], "cartesian_positions_angstrom": [[-1.263, 3.618, -14.988], [1.109, 2.37, -14.981], [-1.221, 1.017, -14.694], [-3.529, 2.391, -14.639], [1.661, 3.536, -12.738], [3.811, 2.27, -12.68], [-0.43, 2.288, -12.697], [-2.903, 3.427, -12.42], [-0.074, 1.794, -10.432], [3.134, 1.818, -10.412], [1.538, 4.397, -10.37], [1.532, 0.901, -9.881], [0.0, 3.552, -9.718], [3.07, 3.558, -9.7], [-3.076, 3.553, -7.917], [0.001, 3.55, -7.853], [3.076, 3.553, -7.846], [-4.603, 2.669, -7.253], [-1.548, 2.672, -7.25], [1.538, 2.651, -7.25], [-1.544, 2.67, -5.352], [0.006, 0.005, -5.354], [1.538, 2.659, -5.352], [1.537, 0.889, -4.714], [-1.539, 0.889, -4.726], [-0.001, 3.554, -4.724], [1.538, 0.888, -2.831], [-1.538, 0.888, -2.831], [0.0, 3.553, -2.831], [0.0, 1.776, -2.204], [1.538, 4.441, -2.204], [-1.538, 4.441, -2.204], [0.0, 1.776, -0.317], [1.538, 4.441, -0.317], [-1.538, 4.441, -0.317], [-1.538, 2.664, 0.307], [0.0, 0.0, 0.307], [1.538, 2.664, 0.307], [-1.538, 2.664, 2.2], [0.0, 0.0, 2.2], [1.538, 2.664, 2.2], [0.0, 1.776, 2.831], [1.538, 4.441, 2.831], [-1.538, 4.441, 2.831], [-0.002, 1.775, 4.727], [1.542, 4.436, 4.724], [-1.537, 4.444, 4.723], [1.541, 0.882, 5.333], [-1.536, 0.887, 5.371], [-0.003, 3.555, 5.339], [1.544, 0.917, 7.223], [0.028, 3.536, 7.236], [3.053, 3.533, 7.291], [1.522, 2.651, 7.842], [-1.536, 2.678, 7.852], [-4.595, 2.653, 7.853], [0.327, 0.165, 9.696], [-1.356, 2.77, 9.728], [1.081, 2.398, 9.961], [-0.647, 4.292, 11.494], [-2.832, 2.741, 11.768], [-0.571, 1.538, 11.861], [1.851, 2.814, 12.056], [-1.259, 3.007, 13.906], [1.037, 1.637, 13.949], [1.035, 4.326, 13.975], [3.384, 2.983, 14.061], [0.288, 3.033, 15.985], [2.596, 1.692, 16.004], [-2.026, 1.678, 16.265], [0.281, 0.334, 16.271], [-0.849, 1.054, 18.472], [-3.151, 2.388, 18.48], [1.451, 2.373, 18.201], [-0.859, 3.696, 18.208], [2.957, 2.32, 20.351], [0.645, 3.647, 20.339], [0.648, 0.994, 20.622], [-1.656, 2.333, 20.641]]}, "structure_relaxed_in_r2scan": {"lattice_angstrom": [[4.615, 2.664, 0.0], [-4.615, 2.664, 0.0], [3.059, -0.776, 37.45]], "species": ["Rh", "Rh", "V", "V", "Si", "Rh", "Rh", "V", "Si", "Si", "Si", "C", "C", "C", "Si", "Si", "Si", "C", "C", "C", "Si", "Si", "Si", "C", "C", "C", "Si", "Si", "Si", "C", "C", "C", "Si", "Si", "Si", "C", "C", "C", "Si", "Si", "Si", "C", "C", "C", "Si", "Si", "Si", "C", "C", "C", "Si", "Si", "Si", "C", "C", "C", "Si", "Si", "Rh", "Rh", "V", "V", "Si", "Rh", "Rh", "V", "V", "V", "V", "Rh", "Rh", "V", "V", "Rh", "Rh", "V", "V", "Rh", "Rh"], "cartesian_positions_angstrom": [[-1.311, 3.665, -15.021], [1.054, 2.433, -14.976], [-1.259, 1.046, -14.713], [-3.567, 2.473, -14.607], [1.585, 3.499, -12.727], [3.733, 2.291, -12.716], [-0.532, 2.308, -12.716], [-2.94, 3.351, -12.369], [-0.081, 1.782, -10.446], [3.162, 1.809, -10.428], [1.554, 4.372, -10.352], [1.544, 0.89, -9.898], [0.015, 3.534, -9.716], [3.08, 3.54, -9.692], [-3.071, 3.551, -7.916], [0.008, 3.543, -7.853], [3.084, 3.546, -7.842], [-4.596, 2.663, -7.252], [-1.543, 2.668, -7.251], [1.544, 2.647, -7.247], [-1.541, 2.666, -5.352], [0.012, -0.001, -5.353], [1.542, 2.652, -5.351], [1.542, 0.884, -4.715], [-1.534, 0.886, -4.728], [0.004, 3.55, -4.726], [1.538, 0.888, -2.831], [-1.538, 0.888, -2.831], [0.0, 3.553, -2.831], [0.0, 1.776, -2.204], [1.538, 4.441, -2.204], [-1.538, 4.441, -2.204], [0.0, 1.776, -0.317], [1.538, 4.441, -0.317], [-1.538, 4.441, -0.317], [-1.538, 2.664, 0.307], [0.0, 0.0, 0.307], [1.538, 2.664, 0.307], [-1.538, 2.664, 2.2], [0.0, 0.0, 2.2], [1.538, 2.664, 2.2], [0.0, 1.776, 2.831], [1.538, 4.441, 2.831], [-1.538, 4.441, 2.831], [-0.001, 1.782, 4.726], [1.542, 4.442, 4.725], [-1.537, 4.451, 4.724], [1.541, 0.889, 5.33], [-1.534, 0.896, 5.375], [-0.004, 3.564, 5.338], [1.546, 0.929, 7.213], [0.028, 3.555, 7.232], [3.064, 3.554, 7.295], [1.521, 2.663, 7.836], [-1.536, 2.702, 7.86], [-4.585, 2.67, 7.862], [0.38, 0.127, 9.69], [-1.392, 2.821, 9.717], [1.056, 2.446, 9.96], [-0.619, 4.302, 11.494], [-2.784, 2.731, 11.761], [-0.559, 1.527, 11.813], [1.859, 2.787, 12.039], [-1.259, 2.982, 13.861], [1.039, 1.609, 13.919], [1.014, 4.307, 13.955], [3.388, 2.981, 14.054], [0.303, 3.023, 15.934], [2.599, 1.679, 15.952], [-2.038, 1.658, 16.224], [0.276, 0.325, 16.244], [-0.883, 1.004, 18.444], [-3.18, 2.347, 18.471], [1.417, 2.319, 18.144], [-0.888, 3.648, 18.138], [2.945, 2.315, 20.257], [0.636, 3.63, 20.257], [0.633, 0.979, 20.576], [-1.641, 2.352, 20.601]]}}, {"contact_face": "(001)", "contact_strains_percent": [-0.9, -2.0], "area_angstrom2": 57.4, "formula": "C56Rh32Si63V24", "electron_barrier_eV": 0.64, "hole_barrier_eV": 2.27, "interface_energy_J_per_m2": 0.8, "rough_electron_barrier_at_the_opposite_face_eV": 1.08, "k_mesh": [6, 4, 1], "largest_force_eV_per_angstrom": 0.098, "relaxation_settled": true, "thickest_mixed_layer_angstrom": 0.0, "contact_atoms": 56, "contact_atoms_over_3.6_angstrom_from_the_semiconductors": 33, "structure_from_the_learned_potential": {"lattice_angstrom": [[4.615, 2.664, 0.0], [-7.692, 7.993, 0.0], [4.053, -2.769, 34.675]], "species": ["V", "V", "V", "V", "V", "V", "V", "V", "Rh", "Rh", "Rh", "Rh", "Rh", "Rh", "Rh", "Rh", "Si", "Si", "Si", "Si", "Si", "Si", "Si", "C", "C", "C", "C", "C", "C", "C", "Si", "Si", "Si", "Si", "Si", "Si", "Si", "C", "C", "C", "C", "C", "C", "C", "Si", "Si", "Si", "Si", "Si", "Si", "Si", "C", "C", "C", "C", "C", "C", "C", "Si", "Si", "Si", "Si", "Si", "Si", "Si", "C", "C", "C", "C", "C", "C", "C", "Si", "Si", "Si", "Si", "Si", "Si", "Si", "C", "C", "C", "C", "C", "C", "C", "Si", "Si", "Si", "Si", "Si", "Si", "Si", "C", "C", "C", "C", "C", "C", "C", "Si", "Si", "Si", "Si", "Si", "Si", "Si", "C", "C", "C", "C", "C", "C", "C", "Si", "Si", "Si", "Si", "Si", "Si", "Si", "C", "C", "C", "C", "C", "C", "C", "Si", "Si", "Si", "Si", "Si", "Si", "Si", "Rh", "Rh", "Rh", "Rh", "Rh", "Rh", "Rh", "Rh", "V", "V", "V", "V", "V", "V", "V", "V", "Rh", "Rh", "Rh", "Rh", "Rh", "Rh", "Rh", "Rh", "V", "V", "V", "V", "V", "V", "V", "V", "Rh", "Rh", "Rh", "Rh", "Rh", "Rh", "Rh", "Rh"], "cartesian_positions_angstrom": [[0.066, 1.169, -14.279], [1.055, 4.796, -14.279], [-1.269, 3.301, -14.265], [-6.312, 6.86, -14.13], [-0.3, 7.111, -14.125], [2.231, 2.571, -14.266], [-4.235, 8.104, -14.144], [-2.805, 5.617, -14.141], [-2.344, 7.534, -12.68], [-0.934, 5.18, -12.646], [-3.673, 9.927, -12.632], [2.878, 4.3, -12.447], [0.55, 3.006, -12.454], [-3.237, 3.833, -12.218], [-5.99, 8.604, -12.212], [-4.649, 6.198, -12.165], [-0.011, 1.77, -10.419], [1.524, 4.439, -10.418], [-6.189, 7.07, -10.393], [-0.049, 7.095, -10.395], [-1.528, 4.474, -10.414], [-4.584, 9.766, -10.406], [-3.051, 7.122, -10.408], [-3.083, 3.558, -9.787], [-6.155, 8.877, -9.785], [-0.01, 3.555, -9.774], [-4.617, 6.218, -9.77], [3.071, 3.549, -9.774], [-1.551, 6.221, -9.723], [-3.083, 8.872, -9.721], [-3.079, 3.559, -7.881], [-6.15, 8.879, -7.88], [0.0, 3.552, -7.873], [3.075, 3.556, -7.872], [-4.613, 6.219, -7.872], [-1.539, 6.22, -7.848], [-3.076, 8.881, -7.846], [-1.542, 2.669, -7.261], [1.539, 2.661, -7.261], [0.001, 0.007, -7.254], [0.006, 5.329, -7.254], [-3.08, 5.329, -7.251], [-4.618, 7.992, -7.251], [-1.532, 7.998, -7.241], [-4.616, 7.994, -5.349], [-3.077, 5.329, -5.349], [-1.535, 7.995, -5.345], [-1.539, 2.666, -5.355], [0.004, 5.328, -5.352], [0.001, 0.004, -5.351], [1.539, 2.664, -5.354], [1.539, 0.889, -4.723], [-4.614, 6.218, -4.72], [-3.077, 8.884, -4.724], [-3.076, 3.553, -4.723], [-1.536, 6.216, -4.724], [3.076, 3.554, -4.726], [-0.0, 3.551, -4.726], [1.538, 0.888, -2.831], [-4.615, 6.217, -2.831], [-3.077, 8.882, -2.831], [-3.077, 3.553, -2.831], [-1.538, 6.217, -2.831], [3.077, 3.553, -2.831], [0.0, 3.553, -2.831], [0.0, 1.776, -2.204], [-6.153, 7.105, -2.204], [-4.615, 9.77, -2.204], [0.0, 7.105, -2.204], [-3.077, 7.105, -2.204], [1.538, 4.441, -2.204], [-1.538, 4.441, -2.204], [0.0, 1.776, -0.317], [-6.153, 7.105, -0.317], [-4.615, 9.77, -0.317], [0.0, 7.105, -0.317], [-3.077, 7.105, -0.317], [1.538, 4.441, -0.317], [-1.538, 4.441, -0.317], [-4.615, 7.993, 0.307], [-3.077, 5.329, 0.307], [-1.538, 7.993, 0.307], [-1.538, 2.664, 0.307], [0.0, 5.329, 0.307], [0.0, 0.0, 0.307], [1.538, 2.664, 0.307], [-4.615, 7.993, 2.2], [-3.077, 5.329, 2.2], [-1.538, 7.993, 2.2], [-1.538, 2.664, 2.2], [0.0, 5.329, 2.2], [0.0, 0.0, 2.2], [1.538, 2.664, 2.2], [0.0, 1.776, 2.831], [-6.153, 7.105, 2.831], [-4.615, 9.77, 2.831], [0.0, 7.105, 2.831], [-3.077, 7.105, 2.831], [1.538, 4.441, 2.831], [-1.538, 4.441, 2.831], [-0.008, 1.782, 4.703], [-6.156, 7.108, 4.701], [-4.612, 9.764, 4.702], [0.005, 7.099, 4.73], [-3.074, 7.092, 4.702], [1.537, 4.445, 4.731], [-1.546, 4.434, 4.719], [1.528, 0.901, 5.32], [-4.621, 6.226, 5.344], [-3.07, 8.862, 5.318], [-3.071, 3.554, 5.421], [-1.538, 6.204, 5.347], [3.083, 3.541, 5.346], [-0.01, 3.556, 5.348], [1.513, 0.92, 7.186], [-3.059, 8.84, 7.185], [-1.537, 6.199, 7.226], [-0.013, 3.559, 7.228], [-4.64, 6.253, 7.221], [3.098, 3.51, 7.224], [-3.066, 3.555, 7.358], [-3.023, 10.582, 7.822], [-4.649, 8.071, 7.823], [-1.51, 7.95, 7.848], [1.517, 2.707, 7.85], [-3.109, 5.404, 7.908], [-1.486, 2.594, 7.915], [-0.014, 5.319, 7.922], [-4.875, 8.499, 9.654], [-2.758, 10.162, 9.652], [1.372, 2.991, 9.722], [-1.339, 7.69, 9.723], [-3.375, 5.92, 9.734], [-1.171, 2.098, 9.746], [-0.019, 5.319, 9.834], [3.179, 2.514, 11.102], [-5.46, 6.822, 11.127], [0.866, 1.192, 11.111], [-3.146, 8.144, 11.131], [-4.136, 4.479, 11.339], [1.807, 4.839, 11.352], [-1.802, 5.823, 11.393], [-0.478, 3.525, 11.403], [-4.999, 8.69, 13.121], [-2.641, 9.936, 13.125], [-3.735, 6.493, 13.168], [-0.866, 1.514, 13.118], [-1.385, 7.765, 13.19], [1.411, 2.91, 13.141], [-2.319, 4.017, 13.134], [0.0, 5.358, 13.255], [-3.157, 8.178, 15.11], [3.185, 2.509, 14.996], [1.846, 4.819, 14.921], [-4.115, 4.506, 14.955], [-5.461, 6.847, 15.115], [0.876, 1.174, 15.007], [-0.472, 3.48, 14.927], [-1.82, 5.832, 14.964], [-2.747, 10.107, 16.824], [-1.025, 1.734, 16.852], [-2.282, 3.915, 16.83], [-3.574, 6.216, 16.807], [-5.031, 8.792, 16.824], [1.315, 3.09, 16.846], [0.056, 5.266, 16.822], [-1.246, 7.558, 16.802], [-3.136, 8.176, 18.484], [3.173, 2.517, 18.73], [1.806, 4.819, 18.839], [-4.116, 4.483, 18.71], [-5.443, 6.843, 18.482], [0.871, 1.186, 18.626], [-0.497, 3.491, 18.705], [-1.805, 5.822, 18.617]]}, "structure_relaxed_in_r2scan": {"lattice_angstrom": [[4.615, 2.664, 0.0], [-7.692, 7.993, 0.0], [4.144, -2.71, 34.743]], "species": ["V", "V", "V", "V", "V", "V", "V", "V", "Rh", "Rh", "Rh", "Rh", "Rh", "Rh", "Rh", "Rh", "Si", "Si", "Si", "Si", "Si", "Si", "Si", "C", "C", "C", "C", "C", "C", "C", "Si", "Si", "Si", "Si", "Si", "Si", "Si", "C", "C", "C", "C", "C", "C", "C", "Si", "Si", "Si", "Si", "Si", "Si", "Si", "C", "C", "C", "C", "C", "C", "C", "Si", "Si", "Si", "Si", "Si", "Si", "Si", "C", "C", "C", "C", "C", "C", "C", "Si", "Si", "Si", "Si", "Si", "Si", "Si", "C", "C", "C", "C", "C", "C", "C", "Si", "Si", "Si", "Si", "Si", "Si", "Si", "C", "C", "C", "C", "C", "C", "C", "Si", "Si", "Si", "Si", "Si", "Si", "Si", "C", "C", "C", "C", "C", "C", "C", "Si", "Si", "Si", "Si", "Si", "Si", "Si", "C", "C", "C", "C", "C", "C", "C", "Si", "Si", "Si", "Si", "Si", "Si", "Si", "Rh", "Rh", "Rh", "Rh", "Rh", "Rh", "Rh", "Rh", "V", "V", "V", "V", "V", "V", "V", "V", "Rh", "Rh", "Rh", "Rh", "Rh", "Rh", "Rh", "Rh", "V", "V", "V", "V", "V", "V", "V", "V", "Rh", "Rh", "Rh", "Rh", "Rh", "Rh", "Rh", "Rh"], "cartesian_positions_angstrom": [[-0.018, 1.08, -14.294], [0.939, 4.756, -14.282], [-1.372, 3.275, -14.26], [-6.405, 6.756, -14.189], [-0.428, 7.072, -14.174], [2.161, 2.49, -14.267], [-4.263, 8.084, -14.197], [-2.836, 5.607, -14.186], [-2.447, 7.471, -12.646], [-1.008, 5.142, -12.616], [-3.738, 9.874, -12.603], [2.734, 4.204, -12.461], [0.397, 2.922, -12.464], [-3.307, 3.796, -12.295], [-6.059, 8.559, -12.296], [-4.75, 6.14, -12.246], [-0.009, 1.755, -10.409], [1.514, 4.443, -10.412], [-6.194, 7.056, -10.404], [-0.063, 7.092, -10.406], [-1.541, 4.47, -10.407], [-4.597, 9.748, -10.399], [-3.063, 7.11, -10.39], [-3.091, 3.553, -9.781], [-6.162, 8.866, -9.778], [-0.018, 3.55, -9.772], [-4.621, 6.212, -9.761], [3.065, 3.537, -9.774], [-1.56, 6.214, -9.706], [-3.09, 8.862, -9.71], [-3.086, 3.555, -7.884], [-6.156, 8.87, -7.881], [-0.0, 3.549, -7.878], [3.073, 3.553, -7.878], [-4.619, 6.214, -7.874], [-1.546, 6.216, -7.849], [-3.08, 8.874, -7.85], [-1.545, 2.666, -7.258], [1.537, 2.656, -7.258], [-0.005, -0.001, -7.244], [-0.001, 5.324, -7.244], [-3.086, 5.323, -7.241], [-4.623, 7.987, -7.241], [-1.537, 7.993, -7.23], [-4.62, 7.991, -5.349], [-3.082, 5.324, -5.349], [-1.536, 7.994, -5.346], [-1.541, 2.666, -5.357], [0.002, 5.325, -5.351], [-0.003, 0.003, -5.351], [1.538, 2.661, -5.357], [1.535, 0.887, -4.716], [-4.616, 6.216, -4.712], [-3.079, 8.881, -4.719], [-3.078, 3.549, -4.716], [-1.54, 6.214, -4.719], [3.072, 3.554, -4.721], [-0.001, 3.548, -4.721], [1.538, 0.888, -2.831], [-4.615, 6.217, -2.831], [-3.077, 8.882, -2.831], [-3.077, 3.553, -2.831], [-1.538, 6.217, -2.831], [3.077, 3.553, -2.831], [0.0, 3.553, -2.831], [0.0, 1.776, -2.204], [-6.153, 7.105, -2.204], [-4.615, 9.77, -2.204], [0.0, 7.105, -2.204], [-3.077, 7.105, -2.204], [1.538, 4.441, -2.204], [-1.538, 4.441, -2.204], [0.0, 1.776, -0.317], [-6.153, 7.105, -0.317], [-4.615, 9.77, -0.317], [0.0, 7.105, -0.317], [-3.077, 7.105, -0.317], [1.538, 4.441, -0.317], [-1.538, 4.441, -0.317], [-4.615, 7.993, 0.307], [-3.077, 5.329, 0.307], [-1.538, 7.993, 0.307], [-1.538, 2.664, 0.307], [0.0, 5.329, 0.307], [0.0, 0.0, 0.307], [1.538, 2.664, 0.307], [-4.615, 7.993, 2.2], [-3.077, 5.329, 2.2], [-1.538, 7.993, 2.2], [-1.538, 2.664, 2.2], [0.0, 5.329, 2.2], [0.0, 0.0, 2.2], [1.538, 2.664, 2.2], [0.0, 1.776, 2.831], [-6.153, 7.105, 2.831], [-4.615, 9.77, 2.831], [0.0, 7.105, 2.831], [-3.077, 7.105, 2.831], [1.538, 4.441, 2.831], [-1.538, 4.441, 2.831], [-0.009, 1.785, 4.708], [-6.156, 7.113, 4.706], [-4.611, 9.763, 4.706], [-0.0, 7.105, 4.734], [-3.074, 7.096, 4.708], [1.54, 4.444, 4.733], [-1.545, 4.437, 4.722], [1.526, 0.906, 5.325], [-4.623, 6.231, 5.346], [-3.067, 8.865, 5.323], [-3.074, 3.557, 5.403], [-1.539, 6.204, 5.35], [3.084, 3.537, 5.344], [-0.008, 3.561, 5.347], [1.517, 0.917, 7.198], [-3.061, 8.847, 7.196], [-1.54, 6.207, 7.233], [-0.008, 3.562, 7.23], [-4.642, 6.254, 7.228], [3.095, 3.511, 7.224], [-3.077, 3.552, 7.339], [-3.026, 10.588, 7.829], [-4.648, 8.073, 7.834], [-1.514, 7.955, 7.854], [1.517, 2.706, 7.849], [-3.112, 5.397, 7.897], [-1.491, 2.601, 7.89], [-0.02, 5.322, 7.917], [-4.844, 8.46, 9.688], [-2.784, 10.22, 9.68], [1.398, 2.948, 9.731], [-1.367, 7.738, 9.74], [-3.343, 5.843, 9.733], [-1.218, 2.177, 9.723], [-0.016, 5.331, 9.832], [3.184, 2.524, 11.16], [-5.45, 6.828, 11.18], [0.884, 1.196, 11.169], [-3.137, 8.169, 11.196], [-4.14, 4.487, 11.367], [1.805, 4.836, 11.334], [-1.789, 5.85, 11.381], [-0.458, 3.531, 11.368], [-5.001, 8.709, 13.136], [-2.648, 9.972, 13.139], [-3.692, 6.443, 13.18], [-0.887, 1.582, 13.123], [-1.358, 7.726, 13.214], [1.389, 2.962, 13.158], [-2.29, 4.002, 13.116], [0.015, 5.33, 13.268], [-3.148, 8.18, 15.078], [3.192, 2.512, 14.988], [1.846, 4.826, 14.962], [-4.115, 4.516, 14.982], [-5.456, 6.855, 15.083], [0.878, 1.183, 14.997], [-0.479, 3.485, 14.965], [-1.82, 5.835, 14.988], [-2.731, 10.099, 16.845], [-1.0, 1.72, 16.883], [-2.27, 3.92, 16.878], [-3.59, 6.264, 16.841], [-5.025, 8.785, 16.842], [1.326, 3.077, 16.864], [0.061, 5.262, 16.851], [-1.265, 7.592, 16.823], [-3.143, 8.183, 18.566], [3.186, 2.516, 18.73], [1.82, 4.829, 18.788], [-4.114, 4.5, 18.702], [-5.448, 6.847, 18.56], [0.881, 1.181, 18.677], [-0.485, 3.497, 18.722], [-1.809, 5.834, 18.649]]}}], "notes_on_the_results": {"notes": ["in 1 of its 2 cells the two crystals have mixed, so the interface isn't abrupt: the barrier there is that of the mixed layer found, and not of the contact's own crystal and face, and the interface energy includes the heat of that reaction, as far as this thin cell and short search let it go", "the search could add or remove atoms at the chemical potentials given, as if from a reservoir, and the interface energy includes what that gained; had the two crystals been their only source, with pure elements left over, the same cells would give 1.43 J/m², or less if those elements reacted in turn"]}, "run_times": ["structure search with the learned potential PET-MAD, 8 runs (79 to 175 atoms): 442 to 1,347 s each on 16 vCPUs (AMD EPYC, Intel Xeon).", "r²SCAN relaxation in our DFT code, 2 runs (79 to 175 atoms): 138 to 714 s each on 16 vCPUs (Intel Xeon).", "r²SCAN single point in our DFT code (79 atoms): 413 s on 16 vCPUs (Intel Xeon).", "r²SCAN single point in our DFT code (175 atoms): 575 s on 16 vCPUs (Intel Xeon)."]}